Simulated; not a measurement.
{"formula": "Ta2Nb3B6", "space_group": "Cmmm", "property": "Bader charges", "method": {"name": "r²SCAN, with Bader's analysis of the density", "program": "our DFT code", "known_error": "In our tests on over 100 crystals, our DFT code's and VASP's mean charges of an element differed by 0.01 e in the median, and by about 0.3 e at most, in perchlorates, where our DFT code's match a calculation with all the electrons."}, "notes": ["Sites are numbered by element in the order of the structure's list, and are given only where an element's atoms differ by 0.05 e or more.", "A Bader charge is not an oxidation state: in a salt it's usually smaller, and in an alloy it also counts how the atoms share the space.", "Our own script averages the atoms' charges, and gives any maximum of the density on a bond between two like atoms of a non-metal or metalloid to those atoms.", "Electrons between the atoms, as in an electride, count as an atom's unless the density has a maximum there.", "The values leave out spin–orbit coupling."], "values": {"mean_charges_e": {"Ta": 1.15, "Nb": 1.2, "B": -0.99}, "charges_of_unlike_sites_e": {"Nb1": 1.44, "Nb2": 1.09, "B1": -0.81, "B2": -0.99, "B3": -1.16}, "mean_basin_volumes_Å3": {"Ta": 13.1, "Nb": 12.2, "B": 9.2}}, "structure": {"cell": {"a": 3.15, "b": 22.741, "c": 3.297}, "sites": [["Ta", "4i", 0, 0.3055, 0], ["Nb", "2c", 0.5, 0, 0.5], ["Nb", "4j", 0, 0.1145, 0.5], ["B", "4i", 0, 0.0397, 0], ["B", "4i", 0, 0.4179, 0], ["B", "4j", 0, 0.2268, 0.5]], "relaxed_in": "r²SCAN", "starting_structure": "a calculated one from the Open Quantum Materials Database"}, "ground_state": {"method": "r²SCAN", "program": "our DFT code", "energy_above_hull_meV_per_atom": 1, "magnetic_order": "none"}, "run_times": {"this_property": ["Our DFT code, r²SCAN single point with Bader charges (11 atoms, 880 k-points): 12 s on 16 vCPUs (AMD EPYC)."]}}